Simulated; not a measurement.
{"property": "core-level binding energies and their shifts (XPS)", "surface": "bare Ir(111)", "species": "SiH3(NMe2) ((dimethylamino)silane), after a reaction on the surface. It is split into C2H6NSi (bonded to the surface's Ir) and 3 × H (bonded to the surface's Ir). Within the adsorbate 3 Si–H bonds opened.", "structure_from": "r²SCAN+rVV10 in our DFT code relaxed it, after a search with a learned potential. That search was for the whole adsorbate and met this product on the way, so other products may lie lower, and the barrier to it wasn't calculated. In that functional it lies at -4.20 eV from the clean slab and the free adsorbate.", "series": ["Core levels of the products of the adsorption of the dimethylaminosilanes on bare Ir(111), changing the number of amino groups", "Core levels of the products of the adsorption of the monoaminosilanes on bare Ir(111), changing the amino group", "Core levels of the products of the adsorption of SiH3(NMe2) on the close-packed faces of bare metals, changing the metal"], "slab": "The slab was cut from the bulk crystal, with 4 atomic layers. The lowest 2 are held at the bulk's places. Here its cell has 64 Ir, Si, 9 H, 2 C and N in all, on 1.02 nm², which makes 0.98 of the added species per nm².", "definition": "A binding energy is the energy that takes one electron out of that atom's core shell, with the other electrons relaxed and the nuclei held, as in the main line of an X-ray photoelectron spectrum (XPS). It counts from the Fermi level. For a shift from a gas, the clean face's work function is added. A shift is this line less the other, so that a positive one is a higher binding energy. Its initial-state part is the change in the depth of the shell's Kohn–Sham level without a hole, and its final-state part is the rest, which is negative where the hole is better screened. Satellites, multiplets and vibrations are left out.", "method": "Plane-wave PAW DFT in VASP 6.6.1, in r²SCAN, RPBE and PBEsol, all on that one structure, with a cutoff of 450 eV, real-space projectors, Gaussian smearing of 0.15 eV, a shifted 3×3 mesh, and the Coulomb kernel cut off across the vacuum. The PAW files are Ir, Si_GW, H, C and N_GW. Each energy is the difference of two self-consistent total energies, with and without the hole (ΔSCF). The hole is spherical and has no spin, and the rest of the core is frozen. The runs have no spin. The electron goes to the Fermi level. Our own classical correction, for a charge and its mirror image with the calculated dipole, takes out the repulsion of the hole's periodic images. Charges are Bader's, from critic2, and count the hole's own. They're only a rough guide to a shift, since a hole makes its atom's basin swell, and the border between two atoms of one element moves easily. So a species' gain of Bader electrons overstates what the hole draws from the slab, most of all where its atom is bonded to the surface. A bond here is a distance within about 0.4 Å of the sum of two covalent radii. For H that is 0.3 Å, so a line's fragment may be named without an H that bridges to the surface.", "scale": "The calculation gives only differences, so each functional is made to match one measured line of each element, which no shift depends on: Si 2p3/2 at 107.1 eV in SiH4 gas (our estimate from the 107.3 eV that Ozaki et al., 2016 give for Si 2p, which we take for the doublet's centre); N 1s at 405.52 eV in NH3 gas (as given by Jana and Herbert, 2023); C 1s at 290.84 eV in CH4 gas (as given by Wang and Chong, 2025); Ir 4f7/2 at 60.8 eV from the Fermi level in iridium (as given by the X-Ray Data Booklet).", "known_errors": "Our lab check was on faces of metals, clean and with atoms or small molecules. r²SCAN missed 19 measured shifts of the substrate's own top atoms by 0.07 eV on average, or 20% of their mean size (RPBE by 0.06 eV and PBEsol by 0.06 eV), and by 0.1 at most, and had the right sign in 15 of the 15 of 0.2 eV or more. It missed 34 binding energies by 0.20 eV on average, or 0.05% (RPBE by 0.26 eV and PBEsol by 0.27 eV), and by 0.7 at most. In a change of those from one species or surface to another it missed by 0.29 eV, or 23% of the changes' mean size. That met our own marks. It had no case like this one, with such a species on this sort of substrate, so these values' errors may be larger. On the molecules by which we chose the PAW files, r²SCAN's shifts differed on average from those of all-electron PySCF, whose whole core relaxes, by 0.18 eV for Si (7%; 6 molecules; 0.11 eV in the final-state part alone), 0.04 eV for N (1%; 8 molecules; 0.02 eV in the final-state part alone) and 0.05 eV for C (1%; 10 molecules; 0.03 eV in the final-state part alone). No all-electron calculation has tested the frozen core of Ir. In tests on Al, Cu or Ru, a line moved by 0.02 eV on average and 0.07 at most with the holes twice as far apart, at the same coverage (6 holes, in PBEsol); by 0.01 eV on average and 0.02 at most with a finer k-mesh (6 holes, in PBEsol); by 0.04 eV on average and 0.14 at most with a cutoff of 600 eV and exact projectors (6 holes, in r²SCAN). At the top of a tall species the holes' distance moved one by 0.11 eV. No thicker slab of a metal was tested. No shift of a surface species from a free molecule was checked against measurements, and such a one also has the error of the face's vacuum level. The lines are for this coverage, and include the field of the species in the other cells. In three PBEsol tests outside metals, a quarter of the coverage moved a line by 0.14 to 0.37 eV, or 14 to 27% of the species' change to the vacuum level. A line also depends on its structure: bonds 0.02 Å shorter moved one molecule's Hf 4f by 0.22 eV.", "substrate": {"about": "Its own lines are of a hole in a supercell of 64 atoms of the bulk crystal, at the slab's calculated lattice. The scales' crystals have lattices of their own, so even a pure metal's line can differ a little from the one that sets its scale.", "binding_energy_eV": {"Ir 4f7/2": {"r²SCAN": 60.81, "RPBE": 60.81, "PBEsol": 60.81}}, "clean_face's_work_function_eV": {"r²SCAN": 5.56, "RPBE": 5.35, "PBEsol": 5.64}, "work_function_with_the_species_in_r²SCAN_eV": 4.26}, "lines": [{"line": "Si 2p3/2", "atom": "Si1", "which_is": "Si in C2H6NSi, bonded to N, and to 3 Ir of the surface", "atoms_like_it_with_itself": 1, "bond_lengths_ang": {"N": [1.68], "surface Ir": [2.29, 2.31, 2.32]}, "height_over_the_clean_face's_outermost_heavy_atom_ang": 1.8, "binding_energy_eV": {"r²SCAN": 100.03, "RPBE": 100.05, "PBEsol": 100.1}, "shifts": [{"from": "free SiH3(NMe2)'s Si bonded to 3 H and N", "eV": {"r²SCAN": -1.11, "RPBE": -1.26, "PBEsol": -0.94}, "initial-state_part_in_r²SCAN_eV": 2.21, "final-state_part_in_r²SCAN_eV": -3.32}], "in_r²SCAN": {"bader_charge_without_and_with_the_hole_e": [2.19, 1.08], "species'_gain_of_bader_electrons_with_the_hole": 1.95, "correction_for_the_hole's_images_already_included_eV": -0.01}}, {"line": "N 1s", "atom": "N2", "which_is": "N in C2H6NSi, bonded to 2 C and Si", "atoms_like_it_with_itself": 1, "bond_lengths_ang": {"C": [1.45, 1.45], "Si": [1.68]}, "height_over_the_clean_face's_outermost_heavy_atom_ang": 3.4, "binding_energy_eV": {"r²SCAN": 398.59, "RPBE": 398.64, "PBEsol": 398.74}, "shifts": [{"from": "free SiH3(NMe2)'s N bonded to 2 C and Si", "eV": {"r²SCAN": -0.19, "RPBE": -0.31, "PBEsol": -0.13}, "initial-state_part_in_r²SCAN_eV": 2.03, "final-state_part_in_r²SCAN_eV": -2.22}], "in_r²SCAN": {"bader_charge_without_and_with_the_hole_e": [-1.59, -1.35], "species'_gain_of_bader_electrons_with_the_hole": 0.7, "correction_for_the_hole's_images_already_included_eV": -0.16}}, {"line": "C 1s", "atom": "C3", "which_is": "C in C2H6NSi, bonded to 3 H and N", "atoms_like_it_with_itself": 2, "bond_lengths_ang": {"H": [1.09, 1.1, 1.1], "N": [1.45]}, "height_over_the_clean_face's_outermost_heavy_atom_ang": 4.2, "doubt": "With a hole in every cell the work function is under 2 eV, so the species probably draws too many electrons. In one such test, putting the holes twice as far apart cut those by 30%, and the line by 0.11 eV. The hole draws much of an electron from the slab, although it lies over 4 Å above the surface. That state may be weak in a spectrum, whose main line would then lie higher.", "binding_energy_eV": {"r²SCAN": 285.96, "RPBE": 286.04, "PBEsol": 285.92}, "shifts": [{"from": "free SiH3(NMe2)'s C bonded to 3 H and N", "eV": {"r²SCAN": -0.03, "RPBE": -0.08, "PBEsol": 0.03}, "initial-state_part_in_r²SCAN_eV": 1.55, "final-state_part_in_r²SCAN_eV": -1.58}], "in_r²SCAN": {"bader_charge_without_and_with_the_hole_e": [0.44, -0.74], "species'_gain_of_bader_electrons_with_the_hole": 0.5, "correction_for_the_hole's_images_already_included_eV": -0.29}}, {"line": "Ir 4f7/2", "atom": "Ir4", "which_is": "surface Ir bonded to H and 9 Ir, and to Si of the species", "atoms_like_it_with_itself": 3, "bond_lengths_ang": {"H": [1.59], "Ir": "2.66 to 2.89", "species Si": [2.31]}, "height_over_the_clean_face's_outermost_heavy_atom_ang": 0.2, "binding_energy_eV": {"r²SCAN": 60.79, "RPBE": 60.76, "PBEsol": 60.73}, "shifts": [{"from": "the substrate's own line", "eV": {"r²SCAN": -0.02, "RPBE": -0.04, "PBEsol": -0.08}, "initial-state_part_in_r²SCAN_eV": -0.31, "final-state_part_in_r²SCAN_eV": 0.29}], "in_r²SCAN": {"bader_charge_without_and_with_the_hole_e": [-0.43, -0.54], "range_of_the_like_atoms'_initial-state_shifts_from_this_one_eV": [-0.23, 0.0], "correction_for_the_hole's_images_already_included_eV": 0.0}}, {"line": "Ir 4f7/2", "atom": "Ir5", "which_is": "surface Ir bonded to H and 9 Ir", "atoms_like_it_with_itself": 2, "bond_lengths_ang": {"H": [1.91], "Ir": "2.64 to 2.78"}, "height_over_the_clean_face's_outermost_heavy_atom_ang": 0.0, "binding_energy_eV": {"r²SCAN": 60.35, "RPBE": 60.36, "PBEsol": 60.37}, "shifts": [{"from": "the substrate's own line", "eV": {"r²SCAN": -0.46, "RPBE": -0.45, "PBEsol": -0.44}, "initial-state_part_in_r²SCAN_eV": -0.47, "final-state_part_in_r²SCAN_eV": 0.01}], "in_r²SCAN": {"bader_charge_without_and_with_the_hole_e": [-0.04, -0.19], "correction_for_the_hole's_images_already_included_eV": 0.0}}], "agreement_of_the_functionals": {"shifts_whose_sign_they_agree_on": 3, "shifts_whose_sign_they_disagree_on": 0, "other_shifts_within_0.1_eV_of_zero_in_one_or_more": 2, "their_mean_span": "0.14 eV, or 38% of the shifts' mean size"}, "clean_face's_top_atoms'_binding_energies_in_r²SCAN_eV": ["Ir bonded to 9 Ir, 0.0 Å deep: 60.34", "Ir bonded to 12 Ir, 2.2 Å deep: 60.96"], "structure": {"about": "In Å, with z along the outward normal. The atoms with lines are numbered, and the rest of the species and the slab's nearest atoms follow.", "cell_ang": [[10.844, 0.0, 0.0], [-5.422, 9.391, 0.0], [0.0, 0.0, 22.0]], "atoms": ["Si1 0.00 0.00 0.00", "N2 -0.03 -0.02 1.68", "C3 -0.76 0.97 2.46", "Ir4 0.05 1.70 -1.57", "Ir5 2.76 6.25 -1.74", "C 0.45 -1.16 2.45", "H -0.39 -1.67 2.94", "H 1.16 -0.84 3.21", "H 0.95 -1.88 1.80", "H -1.63 0.51 2.95", "H -0.11 1.40 3.23", "H -1.12 1.77 1.82", "H 0.18 2.25 -0.08", "H 2.75 7.85 -0.69", "H 2.04 -0.95 -0.08", "Ir -1.34 -0.78 -1.68", "Ir 1.50 -0.80 -1.57", "Ir 1.43 3.97 -1.77", "Ir -1.32 3.97 -1.77", "Ir 2.76 4.73 -3.93", "Ir 4.13 3.94 -1.77", "Ir 1.42 7.07 -3.93", "Ir 4.13 7.08 -3.93", "Ir 5.49 6.25 -1.77", "Ir 0.05 6.28 -1.77", "Ir -2.70 1.63 -1.76", "Ir 2.81 1.62 -1.77", "Ir -1.29 2.36 -3.92", "Ir 1.37 8.66 -1.74", "Ir 1.40 2.36 -3.92", "Ir 0.05 0.03 -3.90"]}, "run_times": ["the ground state of a slab in VASP, in PBEsol and then RPBE and then r²SCAN (77 atoms): 1,596 s on 16 vCPUs (AMD EPYC).", "a core hole of a slab in VASP, in PBEsol and then RPBE and then r²SCAN, 5 runs (77 atoms): 1,614 to 3,706 s each on 16 vCPUs (AMD EPYC, Intel Xeon)."]}